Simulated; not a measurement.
{"subject": "Diffusion of one Ta adatom on Ti(0001) under 1.5% of biaxial compression", "series": ["Adatoms on Ti(0001) under 1.5% of biaxial compression, in which the adatom changes", "Ta adatoms on Ti(0001), under strain, in which the biaxial strain changes"], "substrate": "The cell has Ti₆₄ and one adatom, in 11.43 × 11.43 Å at 60°, and is 22.2 Å high. It was cut from the hcp crystal (a = 2.901 Å in PBEsol, and r²SCAN+rVV10's c/a of 1.580), with close-packed rows along x, and its lowest 32 atoms are held. In PBEsol the slab's moments of over 0.3 μB are all parallel. The clean slab was relaxed in each semilocal method, also from one random shake, which found nothing lower by over 0.02 eV. No other reconstruction was tried, whatever the real face does.", "method": {"PBEsol": "Plane-wave PAW in the DFT code, with a cutoff of 420 eV (the middle of a smooth one), 3 × 3 k-points centred on Γ, Gaussian smearing of 0.15 eV extrapolated to zero, and a dipole correction. Spin is collinear, with a free moment. Each site and saddle is converged to 0.03 eV/Å on DFT's own forces, and each saddle's DFT curvature along its path is negative or nearly zero, unless a doubt says otherwise. Forces had an SCF tolerance of 1e-6 eV an atom, which is looser than the default. Each energy had the default, and the program's search for lower electronic states. In a magnetic slab that search keeps the order of the slab's moments.", "r²SCAN+rVV10": "Converged in the same way at its own lattice constant (+0.9%), with a cutoff of 450 eV. PBEsol's points didn't give its barriers, so it had a search of its own, from those paths.", "RPBE": "Converged in the same way at its own lattice constant (+2.3%), with a cutoff of 420 eV. PBEsol's points didn't give its barriers, so it had a search of its own, from those paths.", "search": "The learned potential PET-MAD-S v1.6.0, corrected to this case's 15 PBEsol points, proposed the structures. From 6 unlike places it found 1 site and traced 2 paths between sites, and 4 exchanges with one surface atom, of which DFT followed the lowest if it came within about 0.6 eV of the hops. Every energy here is DFT's, but which sites a saddle joins, and the stability of each point in other directions, rest on that corrected potential. An exchange that DFT didn't follow can still end far below the adatom's lowest site.", "left_out": "The energies have no zero-point or thermal part, and no spin–orbit coupling. The cell is neutral, and the surface has no defects but those named."}, "known_errors": ["No measurement on a strained, capped, alloyed or partly covered metal was compared. Against 87 measured barriers on flat faces, mostly of metals, r²SCAN+rVV10's median error is 26% (0.08 eV), more often too high than too low, which misses our mark of 20%. Between cases that share an adatom or a substrate and differ by over 0.1 eV, it has the right order in 169 of 186 pairs, with a mean error of 47% of the mean difference. The measurements have errors too, and those of different laboratories sometimes differ severalfold. On the 67 that all three have, the median errors are 25% in r²SCAN+rVV10, 26% in PBEsol and 19% in RPBE.", "Against 26 measured adsorption energies of metal atoms, nearly all on metals, r²SCAN+rVV10's median error is 26% (0.53 eV; always guessing the measured median gives 15%), and it binds too strongly in 21. That misses our mark of 10%.", "A harder search from other starts, begun on another potential, was made for 24 random cases of this sort. It changed none of 31 barriers by over 0.03 eV, and 2 more had a value in only one of the searches. Rearranged structures are only met by chance, and it met one over 0.1 eV below the usual search's lowest in 1 of those cases. In one its lowest site was 1.6 eV (20%) higher.", "In 15 random cases on flat metals, two more layers with a finer k-mesh and more vacuum changed barriers by a mean of 0.01 eV (2% of their mean size) and at most 0.03 eV, and adsorption energies by a mean of 0.04 eV (1% or less of their mean size) and at most 0.14 eV. In 1 case the larger cell gave no barrier. In one more the two cells' lowest sites were unlike structures, 2.8 eV apart.", "In 11 random cases on flat metals, a wider cell changed barriers by a mean of 0.01 eV (3% of their mean size) and at most 0.07 eV, and adsorption energies by a mean of 0.04 eV (1% of their mean size) and at most 0.11 eV. In one more the two cells' lowest sites were unlike structures, 1.1 eV apart."], "meanings": "An adsorption energy is from the clean slab and the free atom, and is negative where the atom binds. A barrier for hopping is the highest saddle on the lowest route that was found from the adatom's lowest site to a copy of it, less that site's energy. A structure counts as rearranged, and not as a site, if an atom of the slab has left its place, or if the adatom lies over 2 Å below where it would touch the slab from above (by covalent radii).", "doubts": ["Some of these results are doubtful; see the notes after them."], "energies_eV": {"barrier for hopping, in the easiest direction": {"PBEsol": 0.064, "r²SCAN+rVV10": 0.022}, "adsorption energy": {"PBEsol": -6.972, "r²SCAN+rVV10": -6.124, "RPBE": -5.606}}, "not_found": ["The barrier for hopping in the easiest direction isn't given in RPBE, as RPBE's lowest route runs below the site from which it starts, by 0.11 eV on the corrected potential (though DFT converged no well as deep), so the atom may be trapped on the way. That route's top lies -0.00 eV above the site."], "agreement_between_methods": ["The barrier for hopping spans 0.042 eV among these 2 methods, or 98% of their mean size.", "The adsorption energy spans 1.366 eV among these 3 methods, or 22% of their mean size.", "They agree on the sign of each energy that more than one of them gives."], "rates_per_second": {"about": "At 25, 100, 250 and 400 °C, for crossing one copy of that saddle from the site that its barrier counts from, by transition-state theory with no tunnelling or recrossing. Every method takes PBEsol's prefactors, which treat the adatom alone, on a held slab, as a quantum harmonic oscillator. The prefactors haven't been checked against measurements, and an error of 0.1 eV in a barrier changes a rate 49-fold at 25 °C and 5.6-fold at 400 °C.", "hopping, in the easiest direction": {"prefactor": "1.4e12, 1.4e12, 1.4e12, 1.4e12 (from vibrations of 1.5, 1.8 and 4.2 THz at the site, and 1.8 and 4.3 THz across the saddle)", "note": "The barrier is under 3 kT from 25 °C in PBEsol and r²SCAN+rVV10. The motion is then no longer by separate hops, and the rate is only a scale.", "PBEsol": "1.2e11, 1.9e11, 3.4e11, 4.7e11", "r²SCAN+rVV10": "6.1e11, 7.2e11, 8.8e11, 9.8e11", "fastest_over_slowest": "5.1, 3.7, 2.5, 2.1"}}, "routes_in_PBEsol": {"barrier for hopping, in the easiest direction": "Routes of this height span the whole plane. On the corrected potential one of them has 2 moves, of 1.2 and 1.6 Å, and advances by (1.4, -2.5) Å."}, "sites_and_saddles_in_PBEsol": {"lowest site": {"place": "0.7 Å from an fcc hollow (above no atom of the second layer)", "nearest_neighbours_A": "1 Ti at 2.37, 1 Ti at 2.68, 1 Ti at 2.69", "height_over_the_clean_slab's_outermost_atom_A": 1.74, "most_displaced_atom_of_the_slab": "Ti, by 0.41 Å", "adatom's_Hirshfeld_moment_muB_along_the_top_layer's": 0.38, "change_in_the_work_function_eV": -0.32, "atoms_around_the_adatom_A": "Ta 0.00 0.00 0.00; Ti 0.90 0.52 -2.13; Ti -0.62 -1.92 -1.77; Ti -1.98 0.43 -1.77; Ti 2.04 -1.87 -1.54; Ti -0.60 2.71 -1.54; Ti 3.68 0.48 -1.61; Ti 2.26 2.95 -1.61"}, "saddle of the hop": {"energy_over_the_lowest_site_eV": 0.064, "place": "0.6 Å from the site atop an atom", "nearest_neighbours_A": "1 Ti at 2.33, 1 Ti at 2.76, 1 Ti at 2.78", "height_over_the_clean_slab's_outermost_atom_A": 1.71, "most_displaced_atom_of_the_slab": "Ti, by 0.52 Å", "adatom's_Hirshfeld_moment_muB_along_the_top_layer's": 0.47, "change_in_the_work_function_eV": -0.32, "adatom's_rough_share_of_the_motion_along_the_path": 0.66, "atoms_around_the_adatom_A": "Ta 0.00 0.00 0.00; Ti 0.04 0.67 -2.23; Ti -1.28 -1.82 -1.64; Ti 1.34 -1.81 -1.63; Ti -2.63 0.56 -1.51; Ti 2.71 0.57 -1.51; Ti -1.40 2.98 -1.60; Ti 1.48 3.00 -1.62"}}, "in_the_other_searches": {"r²SCAN+rVV10": {"lowest site": {"place": "a bridge", "nearest_neighbours_A": "2 Ti at 2.51, 1 Ti at 2.87, 1 Ti at 2.99", "size_of_the_adatom's_moment_muB": 1.47}, "saddle of the easiest hop": {"place": "0.6 Å from the site atop an atom", "nearest_neighbours_A": "1 Ti at 2.33", "size_of_the_adatom's_moment_muB": 1.35}}, "RPBE": {"lowest site": {"place": "an fcc hollow (above no atom of the second layer)", "nearest_neighbours_A": "1 Ti at 2.55, 2 Ti at 2.63", "size_of_the_adatom's_moment_muB": 1.24}, "saddle of the easiest hop": {"place": "an fcc hollow (above no atom of the second layer)", "nearest_neighbours_A": "2 Ti at 2.58, 1 Ti at 2.63", "size_of_the_adatom's_moment_muB": 1.25}}}, "clean_surface": {"work_function_eV": {"PBEsol": 4.54, "r²SCAN+rVV10": 4.06, "RPBE": 4.06}, "top_layer's_d_band_centre_from_the_Fermi_level_eV": {"PBEsol": {"Ti": 1.08}}, "largest_Hirshfeld_moment_of_an_atom_muB": {"PBEsol": 0.66, "r²SCAN+rVV10": 1.59, "RPBE": 1.11}}, "free_atom": {"moment_muB": {"PBEsol": 3.0, "r²SCAN+rVV10": 3.0, "RPBE": 3.0}}, "notes_on_the_results": {"doubts": ["For the lowest site, saddle of the hop and clean slab, the program warned in PBEsol that it couldn't confirm the electronic state as the lowest.", "The methods give the adatom unlike spins at its lowest site, with 0.4 μB in PBEsol, 1.5 μB in r²SCAN+rVV10 and 1.2 μB in RPBE."]}, "run_times": ["r²SCAN+rVV10 relaxation of a bulk metal in the DFT code (2 atoms): 12 s on 8 vCPUs (AMD EPYC).", "r²SCAN+rVV10 relaxation of a clean slab (64 atoms): 1,261 s on 16 vCPUs (AMD EPYC).", "PBEsol relaxation of a bulk metal in the DFT code (2 atoms): 9 s on 8 vCPUs (AMD EPYC).", "PBEsol relaxation of a clean slab, 2 runs (64 atoms): 81 to 819 s each on 16 vCPUs (AMD EPYC, Intel Xeon).", "search for sites and paths on the learned potential PET-MAD-S v1.6.0 (65 atoms): 421 s on 8 vCPUs (AMD EPYC).", "PBEsol single points that steer the search in the DFT code, 4 runs (65 atoms): 30 to 61 s each on one H100.", "search for sites and paths on the learned potential PET-MAD-S v1.6.0, corrected to the DFT points so far, 11 runs (65 atoms): 115 to 421 s each on 8 vCPUs (AMD EPYC, Intel Xeon).", "PBEsol points that settle a minimum, and its search for lower states, in the DFT code, 2 runs (65 atoms): 63 to 95 s each on one H100.", "PBEsol points that settle a saddle, and its search for lower states, in the DFT code, 2 runs (65 atoms): 62 to 79 s each on one H100.", "PBEsol single point of a clean slab, with the search for lower states, in the DFT code (64 atoms): 470 s on 16 vCPUs (AMD EPYC).", "PBEsol states of a free atom in the DFT code (1 atoms): 16 s on 8 vCPUs (AMD EPYC).", "PBEsol single points for the adatom's vibrations in the DFT code, 2 runs (65 atoms): 34 to 35 s each on one H100.", "r²SCAN+rVV10 single point of a clean slab, with the search for lower states, in the DFT code (64 atoms): 1,100 s on 16 vCPUs (AMD EPYC 9755).", "r²SCAN+rVV10 states of a free atom in the DFT code (1 atoms): 49 s on 8 vCPUs (AMD EPYC).", "r²SCAN+rVV10 points that settle a minimum, and its search for lower states, in the DFT code, 4 runs (65 atoms): 47 to 70 s each on one H100.", "r²SCAN+rVV10 points that settle a saddle, and its search for lower states, in the DFT code, 4 runs (65 atoms): 62 to 67 s each on one H100.", "r²SCAN+rVV10 single points that steer the search in the DFT code (65 atoms): 30 s on one H100.", "RPBE relaxation of a bulk metal in the DFT code (2 atoms): 9 s on 8 vCPUs (AMD EPYC).", "RPBE relaxation of a clean slab, 2 runs (64 atoms): 89 to 348 s each on 16 vCPUs (AMD EPYC, Intel Xeon).", "RPBE single point of a clean slab, with the search for lower states, in the DFT code (64 atoms): 494 s on 16 vCPUs (Intel Xeon).", "RPBE states of a free atom in the DFT code (1 atoms): 17 s on 8 vCPUs (AMD EPYC).", "RPBE points that settle a minimum, and its search for lower states, in the DFT code, 2 runs (65 atoms): 50 to 59 s each on one H100.", "RPBE points that settle a saddle, and its search for lower states, in the DFT code, 4 runs (65 atoms): 48 to 89 s each on one H100.", "RPBE single points that steer the search in the DFT code (65 atoms): 24 s on one H100."]}